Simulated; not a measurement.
{"formula": "LaRhTe", "space_group": "F-43m", "property": "dielectric response", "method": {"name": "r²SCAN perturbation theory for the field, and r²SCAN+rVV10 finite displacements for the vibrations, at 0 K", "program": "dft"}, "notes": ["In our tests on crystals that have gaps under 1.5 eV and no Pb or Bi, the electronic permittivity was up to 40% off.", "The indices and the reflectance, at normal incidence, hold well below the gap and above the vibrations, and the polarisability is by Clausius and Mossotti's relation.", "The listed frequencies are harmonic, at Γ and transverse, with each degenerate set given once. Stability away from Γ wasn't calculated.", "The static permittivity is for a cell that keeps its shape, so it leaves out any part from a piezoelectric strain.", "The values leave out spin–orbit coupling.", "The remaining notes are on the crystal's structure and ground state.", "Without spin–orbit coupling, a narrow gap in r²SCAN+rVV10 of a compound of Sb, Te, Hg or Tl can be too wide as well as too narrow."], "caution": "Some of these results are doubtful; see the notes after them.", "structure": {"cell": {"a": 6.71}, "sites": [["La", "4a", 0, 0, 0], ["Rh", "4c", 0.25, 0.25, 0.25], ["Te", "4b", 0.5, 0.5, 0.5]], "relaxed_in": "r²SCAN+rVV10", "starting_structure": "a calculated one from the Alexandria database"}, "values": {"static_permittivity": 22.1, "electronic_permittivity": 14.9, "ionic_permittivity": 7.23, "refractive_index": 3.86, "principal_refractive_indices": [3.855, 3.855, 3.855], "birefringence": 0.0, "reflectance_below_the_gap": 0.346, "electronic_polarisability_Å3_per_formula_unit": 14.8, "static_permittivity_tensor": [[22.1, 0, 0], [0, 22.1, 0], [0, 0, 22.1]], "electronic_permittivity_tensor": [[14.9, 0, 0], [0, 14.9, 0], [0, 0, 14.9]], "born_charges_e": [{"site": "La", "mean": 2.96}, {"site": "Rh", "mean": -2.73}, {"site": "Te", "mean": -0.24}], "infrared_active_frequencies_cm-1": [89, 156], "permittivity_that_each_adds": [5.36, 1.88], "other_optical_frequencies_cm-1": [], "highest_polar_longitudinal_frequency_cm-1": 167}, "ground_state": {"method": "r²SCAN+rVV10", "program": "dft", "energy_above_hull_meV_per_atom": 40, "magnetic_order": "none"}, "notes_on_the_results": {"notes": ["The least direct gap is only 1.16 eV in r²SCAN+rVV10, whose gaps are usually too narrow, so the electronic permittivity and the figures that grow with it may be too large. In our tests r²SCAN's ε∞ was 7% above measurement in GaAs, but 29% in Cu₂O, whose band edge has d states.", "Of the 7.23 that the ions add to the mean permittivity, 5.36 comes from the vibration at 89 cm⁻¹ (kinetic energy 67% Rh and 29% Te) and 1.88 from that at 156 cm⁻¹ (59% La and 36% Te). The polar vibrations' mean frequency, weighted by what each adds and taken over inverse squares, is 98 cm⁻¹.", "The lowest optical vibration's kinetic energy is 67% Rh and 29% Te, and the highest one's 59% La and 36% Te.", "The remaining notes are on the crystal's structure and ground state.", "Another structure of this formula, one from Alexandria in space group P-6m2, lies 18 meV per atom below the crystal."], "on_the_method": {"known_error": "In our tests against measurements, in r²SCAN, electronic permittivities over 5, in transition metals' compounds, were typically 16% too high (12 crystals), and static ones from 20 to 40 were 16% off (20, mostly measured at room temperature)."}}, "run_times": {"this_property": ["r²SCAN+rVV10 finite-difference Γ-point phonons with their ground state (3 atoms, 7×7×7 k-mesh): 35 s on 4 vCPUs (Intel Xeon).", "r²SCAN DFPT permittivity and Born charges with their ground state (3 atoms, 7×7×7 k-mesh, further k-points of its own for the field's response): 19 s on 4 vCPUs (AMD EPYC).", "Together these used 3.6 vCPU-minutes."]}}